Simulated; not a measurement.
{"series": "Single impacts of Ar at 50 eV on β-Si₃N₄(0001) with 6.0 NH₂ and 6.0 NH per nm², after adding 2.7 HCl per nm², along the normal", "what_changes": "the aim", "about": "These values are gathered from the members' own records, and the series may have further members that aren't given here. A pair of members is compared in the methods that have both. The methods disagree on it if two put it in opposite orders, each by more than any stated margin, and it's otherwise too close to tell if one is within that margin. Signs are counted likewise. A percentage is null where the mean size is within the margin. Agreement between methods doesn't show that they're right.", "quantities": [{"quantity": "the projectile's greatest depth beneath the host's highest atom, in Å", "methods_and_checks": ["Each value is from one trajectory of a neutral atom into a slab at rest, by Born–Oppenheimer dynamics in VASP in the functional that is named. It hasn't been checked against measurements."], "members": [{"member": "a point 0.1 Å from the highest Si atom", "note": "Its own record lists a doubt.", "r²SCAN": 5.93}, {"member": "point 1 of an evenly scattered sequence", "note": "Its own record lists a doubt.", "r²SCAN": 2.66}]}, {"quantity": "the greatest kinetic energy of any of the slab's atoms, in eV", "methods_and_checks": ["Each value is from one trajectory of a neutral atom into a slab at rest, by Born–Oppenheimer dynamics in VASP in the functional that is named. It hasn't been checked against measurements."], "members": [{"member": "a point 0.1 Å from the highest Si atom", "note": "Its own record lists a doubt.", "r²SCAN": 12.07}, {"member": "point 1 of an evenly scattered sequence", "note": "Its own record lists a doubt.", "r²SCAN": 5.54}]}, {"quantity": "the potential energy at the step with the greatest force on the projectile, in eV", "methods_and_checks": ["Single points in VASP on structures from one r²SCAN trajectory for each member, counted from the slab at rest and the projectile far away. All the methods share those structures, and what an impact leaves is partly chance, so their agreement doesn't make a jump between members a trend. No such energy has been checked against a measurement."], "members": [{"member": "a point 0.1 Å from the highest Si atom", "note": "Its own record lists a doubt.", "r²SCAN": 15.01, "r²SCAN+rVV10": 14.83, "PBEsol": 14.04, "RPBE": 15.36}, {"member": "point 1 of an evenly scattered sequence", "note": "Its own record lists a doubt.", "r²SCAN": 12.55, "r²SCAN+rVV10": 12.3, "PBEsol": 11.6, "RPBE": 13.3}], "agreement": {"margin": 0.2, "all methods": {"on_each_member's_sign": {"agree": 2, "disagree": 0}, "on_each_pair's_order": {"agree": 1, "disagree": 0}}, "r²SCAN+rVV10 against r²SCAN": {"on_each_member's_sign": {"agree": 2, "disagree": 0}, "on_each_pair's_order": {"agree": 1, "disagree": 0}, "mean_difference": -0.215, "mean_absolute_difference_as_percent_of_the_mean_size": 1.6, "mean_absolute_difference_in_changes_between_members_as_percent_of_their_mean_size": 2.8}, "PBEsol against r²SCAN": {"on_each_member's_sign": {"agree": 2, "disagree": 0}, "on_each_pair's_order": {"agree": 1, "disagree": 0}, "mean_difference": -0.96, "mean_absolute_difference_as_percent_of_the_mean_size": 7.0, "mean_absolute_difference_in_changes_between_members_as_percent_of_their_mean_size": 0.8}, "RPBE against r²SCAN": {"on_each_member's_sign": {"agree": 2, "disagree": 0}, "on_each_pair's_order": {"agree": 1, "disagree": 0}, "mean_difference": 0.55, "mean_absolute_difference_as_percent_of_the_mean_size": 4.0, "mean_absolute_difference_in_changes_between_members_as_percent_of_their_mean_size": 16.3}}}]}